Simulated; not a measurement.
{"formula": "SiSeS", "space_group": "C2/m", "property": "band gap under pressure", "method": {"name": "r²SCAN+rVV10, from cells of slightly less and more volume with the shape and atoms relaxed, at 0 K", "program": "dft", "known_error": "In our tests of r²SCAN on nine mostly stiff crystals without moments, the gap's dE/d ln V was on average 1.0 eV from the measured one and its dE/dP 7 meV per GPa, though a soft crystal's error per GPa can be many times that."}, "notes": ["Its molecules, chains or layers are only weakly bound to one another, so the modulus, and any slope per GPa, is rough.", "The remaining notes are on the crystal's structure and ground state.", "The gap in r²SCAN+rVV10 is typically 20 to 30% too narrow, by our tests."], "caution": "Some of these results are doubtful; see the notes after them.", "values": {"gap_slope_with_pressure_meV_per_GPa": -223, "gap_slope_with_log_volume_eV": 2.64, "least_direct_gap_slope_with_log_volume_eV": 1.2, "hydrostatic_bulk_modulus_GPa": 11.8}, "structure": {"cell": {"a": 11.296, "b": 5.684, "c": 5.688, "beta": 120.38}, "sites": [["Si", "4g", 0, 0.2439, 0], ["Se", "4i", 0.3734, 0, 0.6543], ["S", "4i", 0.1137, 0, 0.9046]], "relaxed_in": "r²SCAN+rVV10", "starting_structure": "a calculated one from the Open Quantum Materials Database"}, "ground_state": {"method": "r²SCAN+rVV10", "program": "dft", "energy_above_hull_meV_per_atom": 15, "band_gap_eV": 2.49, "magnetic_order": "none"}, "notes_on_the_results": {"notes": ["With 2% less and more volume (steps of 0.02 in ln V), and the shape and atoms relaxed, the pressure changes by +0.26 and −0.21 GPa, which is a bulk modulus of 11.8 GPa. Each 1% of volume changes a by 0.42%, b by 0.09% and c by 0.55%, and the angles too.", "The r²SCAN+rVV10 gap changes by −56 meV when squeezed and by +50 meV when stretched, so dE/d ln V is 2.64 eV and dE/dP is −223.1 meV per GPa.", "The least direct gap changes by −23 meV when squeezed and by +25 meV when stretched, so its dE/d ln V is 1.20 eV and its dE/dP is −101.7 meV per GPa.", "Its elastic constants didn't settle whether the structure is mechanically stable, and these results are for it with its symmetry kept."]}, "run_times": {"this_property": ["r²SCAN+rVV10 relaxation in a fixed cell, 9 runs (6 atoms, 245 k-points): from 5 s (1 step) to 13 s (4 steps) on 16 vCPUs (AMD EPYC), summing to 78 s.", "r²SCAN+rVV10 single point with band energies, 3 runs (6 atoms, bands at 68 k-points): from 10 s (64 k-points) to 11 s (60 k-points) on 4 vCPUs (AMD EPYC), summing to 32 s.", "Together these used 23 vCPU-minutes."]}}